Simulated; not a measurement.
{"formula": "CoNi3Rh2", "space_group": "C2/m", "property": "electric field gradients and quadrupole couplings", "method": {"name": "r²SCAN", "program": "our DFT code", "known_error": "In our tests on 74 crystals, none a known magnet or with a U, 83 quadrupole couplings lay typically 10% from the measured ones, but small ones can be far off, and in four salts with nearly degenerate d orbitals Fe's Mössbauer splittings were mostly 1.6 to 3 times too large."}, "notes": ["The gradients are for atoms at rest. Vzz is the tensor's principal value of largest size. A coupling is the size of eQVzz/h, for the isotope's tabulated quadrupole moment Q (Stone, IAEA, INDC(NDS)-0833, 2021). A site's number counts its element's sites in the structure's order.", "The gradients are those of the magnetic state, whose order, uneven filling of the orbitals or slight distortion can give a site a gradient or an asymmetry that the structure's symmetry forbids. Where it makes a site's atoms differ, the largest is given. An NQR line leaves out the hyperfine field of that order, which would split it.", "The remaining notes are on the crystal's structure and ground state.", "r²SCAN puts the magnetic metals Cr, Fe and Co too low in energy beside many of their compounds, so one that has been made can seem unstable, most of all where that element is among its competing phases.", "r²SCAN can give a metal moments that are too large, or that the real one lacks, and can choose the wrong order."], "caution": "Some of these results are doubtful; see the notes after them.", "values": {"sites": {"Co": {"Vzz_1e21_V_per_m2": 4.61, "asymmetry": 0.4, "Vzz_axis": "at 32° to its shortest bond (to Ni)", "isotope": "59Co", "quadrupole_coupling_size_MHz": 46.8, "highest_NQR_line_MHz": 9.86}, "Ni1": {"Vzz_1e21_V_per_m2": -1.27, "asymmetry": 0.38, "isotope": "61Ni", "quadrupole_coupling_size_MHz": 4.99, "highest_NQR_line_MHz": 2.55}, "Ni2": {"Vzz_1e21_V_per_m2": 0.42, "asymmetry": 0.68, "isotope": "61Ni", "quadrupole_coupling_size_MHz": 1.64, "highest_NQR_line_MHz": 0.883}, "Rh": {"Vzz_1e21_V_per_m2": 0.9, "asymmetry": 0.43}}}, "structure": {"cell": {"a": 12.541, "b": 2.596, "c": 4.422, "beta": 95.86}, "sites": [["Co", "2a", 0, 0, 0], ["Ni", "2d", 0, 0.5, 0.5], ["Ni", "4i", 0.1629, 0, 0.3884], ["Rh", "4i", 0.3361, 0, 0.1171]], "relaxed_in": "r²SCAN", "starting_structure": "a calculated one from the Alexandria database"}, "ground_state": {"method": "r²SCAN", "program": "our DFT code", "energy_above_hull_meV_per_atom": 48, "magnetic_order": "ferromagnetic"}, "notes_on_the_results": {"notes": ["By Löwdin's projections, Co's d orbitals hold 7.64 electrons, and dxy + dx²−y² − (dxz + dyz)/2 − dz² is +0.08, with z along the axis of Vzz. These counts move charge from anions to cations, so they compare only between sites with like neighbours, and to about 0.03 electron. A positive imbalance makes Vzz more positive, but uneven p orbitals, which aren't counted, often outweigh it.", "The gradient at Ni1 and Ni2 is less sure than the known error says. In our repeats of gradients over 0.3 × 10²¹ V/m² that passed our other checks, our DFT code's and VASP's sizes differed by over a quarter at 17 of 48 sites of Ni and 12 of 44 of Ir, against 4% of all others.", "At Ni1, Ni2 and Rh, a coarser mesh of k-points may change the gradient by up to a quarter, or by 0.04 × 10²¹ V/m² where it is small.", "The remaining notes are on the crystal's structure and ground state.", "The ground state leaves out spin–orbit coupling, which is strong on Rh, and can change or remove the moments, and with them the order and any gap."]}, "run_times": {"this_property": ["Our DFT code, r²SCAN single point with electric field gradients, 2 runs (6 atoms, spin-polarised): 2.0 min (2,750 k-points) and 4.0 min (6,480 k-points) on 16 vCPUs (AMD EPYC).", "Our DFT code, r²SCAN single point (6 atoms, 1,200 k-points, spin-polarised): 40 s on 16 vCPUs (AMD EPYC).", "Together these used 1.8 vCPU-hours."]}}